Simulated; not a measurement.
{"formula": "PbSe", "space_group": "Fm-3m", "property": "point defect", "of": {"defect": "Co on Pb's site"}, "method": {"name": "r²SCAN+rVV10 supercell at one k-point, searched from several starting structures in PBEsol, corrected for its size, and set against HSE06's band edges", "program": "VASP 6.6.1, with our DFT code for the band edges and the permittivity, and pydefect 0.10.1 for the correction", "known_error": "Twenty-nine levels of Ti to Cu, nearly all in tetrahedral semiconductors, were 0.2 eV from measured ones on average, but both in gaps of over 3.5 eV were 0.8 too high; formation energies were 0.5 eV off for Schottky and Frenkel pairs, nearly all in halides, and a like calculation of neutral oxygen vacancies was 0.8 eV off."}, "notes": ["Charges from +3 to −1 were calculated, in a supercell of 54 atoms whose images lie 13.0 Å apart. There, at one mean-value k-point, away from Γ, VASP relaxed 32 defect structures with PBEsol, and then, with r²SCAN+rVV10, the best at each charge that the defect held. A relaxation stops, often at its first step in the second functional, once it is predicted to gain under 4 meV more in the first or 8 meV in the second, and that gain is counted. One that runs out of steps may have up to 50 meV left. The size correction (after Kumagai and Oba) uses a static permittivity of over 200.", "Where Co has a partly filled d or f shell, its levels are less sure, since r²SCAN misplaces such a shell.", "Only the nearest neighbours are listed, so longer bonds may be left out.", "The remaining notes are on the crystal's structure and ground state.", "Without spin–orbit coupling, the gap in r²SCAN+rVV10 of a compound of Pb, Bi or Po can be far wider than the real one, as it is in PbTe and Bi₂Te₃.", "With spin–orbit coupling a gap in r²SCAN+rVV10 is usually too narrow, so it needn't be nearer the real one than the gap without."], "caution": "Some of these results are doubtful; see the notes after them.", "structure": {"cell": {"a": 6.14}, "sites": [["Pb", "4a", 0, 0, 0], ["Se", "4b", 0.5, 0.5, 0.5]], "relaxed_in": "r²SCAN+rVV10", "starting_structure": "a calculated one from the Materials Project"}, "values": {"host_band_gap_eV": 0.72, "stable_charges": [0], "transition_levels": [], "formation_energy_with_fermi_level_at_valence_band_top_eV": {"0": 0.81, "-1": 1.68}, "formation_energy_with_fermi_level_in_mid_gap_eV": 0.81, "growth_for_these_energies": {"favours_the_defect": "most", "chemical_potentials_from_elements_at_0_K_eV": {"Co": 0.0, "Pb": -0.73}, "in_equilibrium_with": ["elemental Co", "solid Co₃Se₄ from the Materials Project"]}, "unpaired_electrons": {"0": 3}}, "ground_state": {"method": "r²SCAN+rVV10", "program": "our DFT code", "energy_above_hull_meV_per_atom": 0, "magnetic_order": "none"}, "notes_on_the_results": {"notes": ["Aligned by the mean electrostatic potential, HSE06's valence-band top lies 0.11 eV below r²SCAN+rVV10's, and its conduction-band bottom 0.04 eV above r²SCAN+rVV10's, whose gap is 0.57 eV with the supercell's settings. Spin–orbit coupling is left out, and may narrow that gap by up to about 1 eV. Unless it is said below, a deep level stays put while those edges move, so its depth changes by that edge's shift.", "The defect is neutral at every Fermi level, with no level in the gap. No negative state was found to be stable in the gap (though the crossing (0/−1) lies only 0.15 eV inside the conduction band).", "At a charge of 0, with three unpaired electrons and 90% of the atoms' spin on one Co, it has 4 Se at 2.48 Å, where Pb had 6 Se at 3.07 Å (of which 2 Se are now 3.74 Å away), and lies 0.7 Å off the site, and 2 Se atoms have moved 0.7 Å towards the defect's site.", "With the Fermi level at the valence-band top, the formation energy is 1.82 eV at a charge of +1. By these runs that charge is never stable, and in a larger cell the defect may not keep it.", "The remaining notes are on the crystal's structure and ground state.", "The crystal's relaxation began in space group Pnma with 8 atoms in the primitive cell, and ended within 0.03 Å of the higher symmetry of space group Fm-3m.", "An estimate puts this formula's other structure higher. It rests on a stored DFT result in our DFT code's r²SCAN+rVV10."]}, "run_times": {"this_property": ["Our DFT code, r²SCAN single point, 2 runs (2 atoms): 3 s (6×6×6 k-mesh) and 4 s (9×9×9 k-mesh) on 4 vCPUs (AMD EPYC).", "Our DFT code, r²SCAN single point with band energies, 3 runs (2 atoms, 7×7×7 k-mesh): from 3 s (bands at 73 k-points) to 4 s (bands at 4 k-points) on 4 vCPUs (AMD EPYC), summing to 10 s.", "Our DFT code, HSE06 single point (2 atoms, 6×6×6 k-mesh): 6 s on 16 vCPUs (AMD EPYC).", "Our DFT code, r²SCAN DFPT Γ-point phonons, permittivity and Born charges with their ground state (2 atoms, 9×9×9 k-mesh, further k-points of its own for the field's response): 20 s on 4 vCPUs (AMD EPYC).", "Our DFT code, r²SCAN DFPT Γ-point phonons with their ground state (2 atoms, 14×14×14 k-mesh): 7 s on 16 vCPUs (AMD EPYC).", "pydefect, finite-size charge corrections, 34 runs: 2 to 4 s each on 4 vCPUs (AMD EPYC), summing to 80 s.", "Its runs, timed or not, include those on the perfect crystal, and any on an element, but not those behind its hull of competing phases."]}}